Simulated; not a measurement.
{"formula": "Y4GaSe2S", "space_group": "P2/m", "property": "electric field gradients and quadrupole couplings", "method": {"name": "r²SCAN", "program": "dft", "known_error": "In our tests on 74 crystals, 83 quadrupole couplings of various elements lay typically 10% from the measured ones, and within 25% four times in five, though small ones can be far off."}, "notes": ["The gradients are for atoms at rest. Vzz is the tensor's principal value of largest size. A coupling is the size of eQVzz/h, for the isotope's tabulated quadrupole moment Q (Stone, IAEA, INDC(NDS)-0833, 2021). A site's number counts its element's sites in the structure's order."], "caution": "Some of these results are doubtful; see the notes after them.", "structure": {"cell": {"a": 7.052, "b": 4.022, "c": 7.124, "beta": 109.03}, "sites": [["Y", "2m", 0.2512, 0, 0.7658], ["Y", "2n", 0.2452, 0.5, 0.2392], ["Ga", "1a", 0, 0, 0], ["Se", "1f", 0, 0.5, 0.5], ["Se", "1g", 0.5, 0, 0.5], ["S", "1e", 0.5, 0.5, 0]], "relaxed_in": "r²SCAN", "starting_structure": "a calculated one from the Alexandria database"}, "values": {"sites": {"Y1": {"Vzz_1e21_V_per_m2": -4.7, "asymmetry": 0.13}, "Y2": {"Vzz_1e21_V_per_m2": 4.92, "asymmetry": 0.07}, "Ga": {"Vzz_1e21_V_per_m2": 3.88, "asymmetry": 0.12, "Vzz_axis": "along b", "isotope": "69Ga", "quadrupole_coupling_size_MHz": 16.0, "highest_NQR_line_MHz": 8.03}, "Se1": {"Vzz_1e21_V_per_m2": 3.07, "asymmetry": 0.87}, "Se2": {"Vzz_1e21_V_per_m2": -3.8, "asymmetry": 0.75}, "S": {"Vzz_1e21_V_per_m2": -1.44, "asymmetry": 0.5, "isotope": "33S", "quadrupole_coupling_size_MHz": 2.41, "highest_NQR_line_MHz": 1.25}}}, "ground_state": {"method": "r²SCAN", "program": "dft", "energy_above_hull_meV_per_atom": 22, "magnetic_order": "none"}, "notes_on_the_results": {"notes": ["By Löwdin's projections, Ga's p orbital along the axis of Vzz holds 0.85 electrons, and the two across it 0.96 each on average. These counts move charge from anions to cations, so they compare only between sites with like neighbours, and to about 0.03 electron. In our tests an imbalance of under 0.2 electron followed the gradient poorly.", "At Y1, Y2, Se1, Se2 and S, a coarser mesh of k-points may change the gradient by up to a quarter, or by 0.04 × 10²¹ V/m² where it is small.", "Where the asymmetry is near 1, Vzz's sign and axis say little."]}, "run_times": {"this_property": ["r²SCAN single point with electric field gradients, 2 runs (8 atoms): 17 s (960 k-points) and 30 s (1,920 k-points) on 16 vCPUs (AMD EPYC).", "r²SCAN single point (8 atoms, 432 k-points): 13 s on 16 vCPUs (AMD EPYC).", "Together these used 16 vCPU-minutes."]}}